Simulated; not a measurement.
{"formula": "La3NiGa3Sn2", "space_group": "P-62m", "property": "Bader charges", "method": {"name": "r²SCAN, with Bader's analysis of the density", "program": "our DFT code", "known_error": "In our tests on over 100 crystals, our DFT code's and VASP's mean charges of an element differed by 0.01 e in the median, and by about 0.3 e at most, in perchlorates, where our DFT code's match a calculation with all the electrons."}, "notes": ["A Bader charge is not an oxidation state: in a salt it's usually smaller, and in an alloy it also counts how the atoms share the space.", "Our own script averages the atoms' charges, and gives any maximum of the density on a bond between two like atoms of a non-metal or metalloid to those atoms.", "Electrons between the atoms, as in an electride, count as an atom's unless the density has a maximum there.", "The values leave out spin–orbit coupling."], "values": {"mean_charges_e": {"La": 1.36, "Ni": -0.69, "Ga": -0.35, "Sn": -1.16}, "mean_basin_volumes_Å3": {"La": 23.8, "Ni": 17.8, "Ga": 22.0, "Sn": 33.0}}, "structure": {"cell": {"a": 7.545, "c": 4.487}, "sites": [["La", "3f", 0.3757, 0, 0], ["Ni", "1a", 0, 0, 0], ["Ga", "3g", 0.7884, 0, 0.5], ["Sn", "2d", "1/3", "2/3", 0.5]], "relaxed_in": "r²SCAN", "starting_structure": "a calculated one from the Alexandria database"}, "ground_state": {"method": "r²SCAN", "program": "our DFT code", "energy_above_hull_meV_per_atom": 121, "magnetic_order": "none"}, "run_times": {"this_property": ["Our DFT code, r²SCAN single point with Bader charges (9 atoms, 539 k-points): 40 s on 4 vCPUs (Intel Xeon)."]}}